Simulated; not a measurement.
{"formula": "Sr2AlO3F", "space_group": "P4/nmm", "property": "band gap under pressure", "method": {"name": "r²SCAN, from cells of slightly less and more volume with the shape and atoms relaxed, at 0 K", "program": "dft", "known_error": "In our tests of r²SCAN on nine mostly stiff crystals without moments, the gap's dE/d ln V was on average 1.0 eV from the measured one and its dE/dP 7 meV per GPa, though a soft crystal's error per GPa can be many times that."}, "notes": ["The remaining notes are on the crystal's structure and ground state.", "The gap in r²SCAN is typically 20 to 30% too narrow, by our tests."], "values": {"gap_slope_with_pressure_meV_per_GPa": 42.1, "gap_slope_with_log_volume_eV": -4.91, "least_direct_gap_slope_with_log_volume_eV": -5.16, "hydrostatic_bulk_modulus_GPa": 117}, "structure": {"origin_choice": 2, "cell": {"a": 3.725, "c": 13.21}, "sites": [["Sr", "2c", 0.25, 0.25, 0.1018], ["Sr", "2c", 0.25, 0.25, 0.3765], ["Al", "2c", 0.25, 0.25, 0.7743], ["O", "2c", 0.25, 0.25, 0.9117], ["O", "4f", 0.75, 0.25, 0.2513], ["F", "2c", 0.25, 0.25, 0.5686]], "relaxed_in": "r²SCAN", "starting_structure": "a calculated one, made by putting other elements into a structure from the Materials Project or the Crystallography Open Database and relaxing it with the learned potential PET-OMat"}, "ground_state": {"method": "r²SCAN", "program": "dft", "energy_above_hull_meV_per_atom": 17, "band_gap_eV": 4.07, "magnetic_order": "none"}, "notes_on_the_results": {"notes": ["With 2% less and more volume (steps of 0.02 in ln V), and the shape and atoms relaxed, the pressure changes by +2.44 and −2.22 GPa, which is a bulk modulus of 117 GPa. Each 1% of volume changes a by 0.29% and c by 0.43%.", "The r²SCAN gap changes by +99 meV when squeezed and by −98 meV when stretched, so dE/d ln V is −4.91 eV and dE/dP is 42.1 meV per GPa.", "The least direct gap changes by +103 meV when squeezed and by −104 meV when stretched, so its dE/d ln V is −5.16 eV and its dE/dP is 44.3 meV per GPa."]}, "run_times": {"this_property": ["r²SCAN relaxation in a fixed cell, 3 runs (14 atoms, 196 k-points): from 16 s (2 steps) to 40 s (6 steps) on 4 vCPUs, summing to 75 s.", "r²SCAN relaxation in a fixed cell, 2 runs (14 atoms, 196 k-points): 6 s (2 steps) and 9 s (4 steps) on 16 vCPUs (AMD EPYC).", "r²SCAN single point with band energies, 3 runs (14 atoms, 50 k-points, bands at 25 k-points): 10 s each on 4 vCPUs (AMD EPYC), summing to 30 s.", "Together these used 11 vCPU-minutes."]}}